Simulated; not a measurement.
{"formula": "VMoO5", "space_group": "P4/n", "property": "the gap and the moments in HISS, a hybrid with two range separations", "method": {"name": "a middle-range hybrid, starting from the crystal as relaxed in r²SCAN+U+rVV10 (U = 1 eV on V and 2.7 eV on Mo)", "program": "dft", "run_in": "HISS", "in_general": "HISS has exact exchange only at middle range (Lucero et al., 2012). Spin–orbit coupling and zero-point motion are left out. Allowing for those, in our tests it usually beat HSE06 in main-group semiconductors above 1.5 eV (tetrahedral ones mostly within 0.3), copper and silver halides, and wide-gap ionic crystals, though there it stays too narrow. Narrower gaps were too wide, and transition-metal oxides' by up to 3 eV. The DFT code gives the levels and the moments, and our own scripts find the band edges among them.", "caveats": ["The authors of HISS fitted its three parameters partly to the band gaps of a small set of solids, and this crystal may have been among them."]}, "values": {"band_gap_by_HISS_in_eV": 4.35, "excess_of_the_least_direct_gap_over_the_band_gap_by_HISS_in_eV": 0.06}, "structure": {"origin_choice": 2, "cell": {"a": 6.552, "c": 4.127}, "sites": [["V", "2c", 0.25, 0.25, 0.3434], ["Mo", "2a", 0.25, 0.75, 0], ["O", "2c", 0.25, 0.25, 0.7325], ["O", "8g", 0.0367, 0.6911, 0.7563]], "relaxed_in": "r²SCAN+U+rVV10 (U = 1 eV on V and 2.7 eV on Mo)", "starting_structure": "a measured one from the Crystallography Open Database"}, "notes_on_the_results": {"notes": ["The DFT code calculated the crystal as relaxed in r²SCAN+U+rVV10, with no atom moved and in its magnetic order, in HISS, which has exact exchange only at middle range, on PBE: at most 36%, where two electrons are 0.8 Å apart, and none where they meet or are far apart.", "Band gap (HISS): 4.35 eV, indirect, from A to M. The least direct gap is 4.41 eV, at M. r²SCAN+U+rVV10's own gap is 1.81 eV, and direct.", "Moments in HISS: V 0.71 (0.67 before) μB, with a net moment of 0.00 μB per formula unit."]}, "run_times": {"this_calculation": ["HISS single point with band energies (14 atoms, 54 k-points, bands at 5 k-points, spin-polarised): 2.3 min on 16 vCPUs (AMD EPYC)."]}}